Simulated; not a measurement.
{"formula": "Sc8Ge3SbTe4", "space_group": "R-3m", "property": "Bader charges", "method": {"name": "r²SCAN, with Bader's analysis of the density", "program": "our DFT code", "known_error": "In our tests on over 100 crystals, our DFT code's and VASP's mean charges of an element differed by 0.01 e in the median, and by about 0.3 e at most, in perchlorates, where our DFT code's match a calculation with all the electrons."}, "notes": ["A Bader charge is not an oxidation state: in a salt it's usually smaller, and in an alloy it also counts how the atoms share the space.", "Our own script averages the atoms' charges, and gives any maximum of the density on a bond between two like atoms of a non-metal or metalloid to those atoms.", "Electrons between the atoms, as in an electride, count as an atom's unless the density has a maximum there.", "The values leave out spin–orbit coupling."], "structure": {"cell": {"a": 8.112, "c": 20.165}, "sites": [["Sc", "6c", 0, 0, 0.2391], ["Sc", "18h", 0.16, 0.84, 0.0928], ["Ge", "9d", 0.5, 0, 0.5], ["Sb", "3b", 0, 0, 0.5], ["Te", "3a", 0, 0, 0], ["Te", "9e", 0.5, 0, 0]], "relaxed_in": "r²SCAN", "starting_structure": "a calculated one from the Alexandria database"}, "values": {"mean_charges_e": {"Sc": 1.6, "Ge": -1.94, "Sb": -1.65, "Te": -1.33}, "mean_basin_volumes_Å3": {"Sc": 12.1, "Ge": 32.8, "Sb": 36.8, "Te": 37.8}}, "ground_state": {"method": "r²SCAN", "program": "our DFT code", "energy_above_hull_meV_per_atom": 13, "magnetic_order": "none"}, "run_times": {"this_property": ["Our DFT code, r²SCAN single point with Bader charges (16 atoms, 8×8×8 k-mesh): 33 s on 16 vCPUs (AMD EPYC)."]}}